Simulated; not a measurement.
{"formula": "Ba2PdBi2", "space_group": "C2/m", "property": "band gap", "method": {"name": "HSE06, without phonons or spin–orbit coupling, but for the values that name the coupling", "program": "dft", "known_error": "In our tests HSE06 closed several narrow gaps, of up to 0.3 eV, and an optical one of 0.75 eV. A zero can also be false where the real crystal has a lower symmetry."}, "structure": {"cell": {"a": 12.256, "b": 5.028, "c": 12.381, "beta": 118.72}, "sites": [["Ba", "4i", 0.0084, 0, 0.3389], ["Ba", "4i", 0.1892, 0, 0.1194], ["Pd", "4i", 0.2746, 0, 0.6485], ["Bi", "4i", 0.3409, 0, 0.4463], ["Bi", "4i", 0.4923, 0, 0.1271]], "relaxed_in": "r²SCAN+rVV10", "starting_structure": "a calculated one from the Alexandria database"}, "values": {"band_gap_eV": 0.0, "band_gap_with_spin_orbit_eV": 0.0}, "ground_state": {"method": "r²SCAN+rVV10", "program": "dft", "energy_above_hull_meV_per_atom": 57, "band_gap_eV": 0.0, "band_gap_with_spin_orbit_eV": 0.0, "magnetic_order": "none"}, "notes_on_the_results": {"notes": ["When HSE06 is made self-consistent with spin–orbit coupling, there is still no gap."]}, "run_times": {"this_property": ["HSE06 single point with band energies (10 atoms, 60 k-points, bands at 8 k-points): 30 s on 16 vCPUs (AMD EPYC).", "r²SCAN+SOC single point with band energies (10 atoms, 100 k-points, with a search for the band edges over many further k-points): 36 s on 16 vCPUs (AMD EPYC).", "HSE06+SOC single point with band energies (10 atoms, 60 k-points, bands at 5 k-points): 3.4 min on 32 vCPUs (AMD EPYC).", "r²SCAN single point (10 atoms, 30 k-points): 10 s on 4 vCPUs (AMD EPYC).", "r²SCAN single point (10 atoms, 288 k-points): 11 s on 16 vCPUs (AMD EPYC).", "r²SCAN single point with band energies (10 atoms, 128 k-points, bands at 225 k-points): 30 s on 16 vCPUs (AMD EPYC).", "Together these used 2.3 vCPU-hours."]}}